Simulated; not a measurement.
{"formula": "CsK2Au3As2", "space_group": "R-3m", "property": "Mössbauer parameters", "of": {"nucleus": "197Au"}, "method": {"name": "r²SCAN+rVV10", "program": "dft", "known_error": "Those of linear gold(I) were 11 to 38% too small, and those of square-planar gold(III) up to 1.9 mm/s off, most of all where the measured one is near zero."}, "notes": ["Spin–orbit coupling is left out, which can move the gradients at and beside Au. In our tests it moved some heavy elements' by next to nothing, and Bi's in Bi₂Se₃ by over half.", "The line was fitted to shifts from −1.47 to +2.45 mm/s, so one outside that range may be further off.", "The remaining notes are on the crystal's structure and ground state.", "The gap in r²SCAN+rVV10 is typically 20 to 30% too narrow, by our tests.", "With spin–orbit coupling a gap in r²SCAN+rVV10 is usually too narrow, so it needn't be nearer the real one than the gap without."], "values": {"sites": {"Au": {"isomer_shift_mm_per_s": null, "quadrupole_splitting_mm_per_s": -4.81, "Vzz_1e21_V_per_m2": -45.3, "asymmetry": 0.09, "Vzz_axis": "towards a neighbouring As"}}}, "structure": {"cell": {"a": 6.143, "c": 20.599}, "sites": [["Cs", "3a", 0, 0, 0], ["K", "6c", 0, 0, 0.4154], ["Au", "9d", 0.5, 0, 0.5], ["As", "6c", 0, 0, 0.2528]], "relaxed_in": "r²SCAN+rVV10", "starting_structure": "a calculated one, made by putting other elements into a structure from the Materials Project or the Crystallography Open Database and relaxing it with the learned potential PET-OMat"}, "ground_state": {"method": "r²SCAN+rVV10", "program": "dft", "energy_above_hull_meV_per_atom": 0, "magnetic_order": "none"}, "notes_on_the_results": {"notes": ["The parameters are for atoms at rest. Velocities are for the γ ray of 77.3 keV. The splitting has the sign of eQVzz, for the ground level's tabulated quadrupole moment Q of +547 mb (Stone, IAEA, INDC(NDS)-0833, 2021).", "At Au the isomer shift comes out as +2.81 mm/s.", "By Löwdin's projections in the DFT code, Au's d orbitals hold 9.73 electrons, and dxy + dx²−y² − (dxz + dyz)/2 − dz² is +0.16, with z along the axis of Vzz. These counts move charge from anions to cations, so they compare only between sites with like neighbours, and to about 0.03 electron. A positive imbalance makes Vzz more positive, but uneven p orbitals, which aren't counted, often outweigh it.", "The isomer shift is against a source in Pt, from the density at the nucleus by a straight line that is fitted to the measured shifts of 12 sites. It misses those by nearly a fifth of their range, so the shift isn't given as a value."]}, "run_times": {"this_property": ["r²SCAN+rVV10 single point with electric field gradients (8 atoms, 196 k-points): 12 s on 4 vCPUs (Intel Xeon).", "r²SCAN+rVV10 single point (8 atoms, 196 k-points): 39 s on 4 vCPUs (Intel Xeon).", "Together these used 3.4 vCPU-minutes."]}}